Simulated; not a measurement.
{"formula": "C14H12N4O3", "space_group": "P-1", "property": "band gap under pressure", "method": {"name": "r²SCAN+rVV10, from cells of slightly less and more volume with the shape and atoms relaxed, at 0 K", "program": "dft", "known_error": "In our tests of r²SCAN on nine mostly stiff crystals without moments, the gap's dE/d ln V was on average 1.0 eV from the measured one and its dE/dP 7 meV per GPa, though a soft crystal's error per GPa can be many times that."}, "notes": ["Its molecules, chains or layers are only weakly bound to one another, so the modulus, and any slope per GPa, is rough.", "The remaining notes are on the crystal's structure and ground state.", "In a crystal of molecules, the gap in r²SCAN+rVV10 was typically 35 to 45% narrower than by G₀W₀ in our tests."], "caution": "Some of these results are doubtful; see the notes after them.", "structure": {"cell": {"a": 6.722, "b": 7.349, "c": 12.387, "alpha": 86.88, "beta": 89.97, "gamma": 79.05}, "sites": [["C", "2i", 0.0034, 0.4584, 0.2607], ["C", "2i", 0.0832, 0.4468, 0.3649], ["C", "2i", 0.1054, 0.5246, 0.1742], ["C", "2i", 0.0984, 0.883, 0.886], ["C", "2i", 0.1942, 0.0587, 0.729], ["C", "2i", 0.2457, 0.9506, 0.6288], ["C", "2i", 0.2663, 0.9759, 0.4402], ["C", "2i", 0.2673, 0.5012, 0.3824], ["C", "2i", 0.2881, 0.5818, 0.1926], ["C", "2i", 0.3203, 0.744, 0.0114], ["C", "2i", 0.3465, 0.273, 0.9742], ["C", "2i", 0.3702, 0.5692, 0.2967], ["C", "2i", 0.4557, 0.9002, 0.8569], ["C", "2i", 0.4857, 0.7938, 0.9572], ["H", "2i", 0.0031, 0.3929, 0.4316], ["H", "2i", 0.0543, 0.0768, 0.1475], ["H", "2i", 0.0445, 0.5305, 0.0932], ["H", "2i", 0.032, 0.1166, 0.7286], ["H", "2i", 0.1401, 0.5829, 0.7533], ["H", "2i", 0.1604, 0.8829, 0.4299], ["H", "2i", 0.1896, 0.2617, 0.9853], ["H", "2i", 0.2496, 0.0863, 0.3771], ["H", "2i", 0.2741, 0.1747, 0.7285], ["H", "2i", 0.3312, 0.4919, 0.4633], ["H", "2i", 0.4196, 0.8946, 0.4418], ["H", "2i", 0.5142, 0.6104, 0.3092], ["O", "2i", 0.2255, 0.0664, 0.5409], ["O", "2i", 0.294, 0.7841, 0.6278], ["O", "2i", 0.4181, 0.0418, 0.1999], ["N", "2i", 0.1251, 0.7848, 0.9773], ["N", "2i", 0.2468, 0.9427, 0.8269], ["N", "2i", 0.3935, 0.6518, 0.1058], ["N", "2i", 0.4021, 0.3573, 0.8855]], "relaxed_in": "r²SCAN+rVV10", "starting_structure": "a measured one from the Crystallography Open Database"}, "values": {"gap_slope_with_pressure_meV_per_GPa": -27.1, "gap_slope_with_log_volume_eV": 0.37, "least_direct_gap_slope_with_log_volume_eV": 0.55, "hydrostatic_bulk_modulus_GPa": 13.8}, "ground_state": {"method": "r²SCAN+rVV10", "program": "dft", "energy_above_hull_meV_per_atom": 244, "band_gap_eV": 3.3, "magnetic_order": "none"}, "notes_on_the_results": {"notes": ["With 2% less and more volume (steps of 0.02 in ln V), and the shape and atoms relaxed, the pressure changes by +0.30 and −0.25 GPa, which is a bulk modulus of 13.8 GPa. Each 1% of volume changes a by 0.27%, b by 0.55% and c by 0.11%, and the angles too.", "The r²SCAN+rVV10 gap changes by −7 meV when squeezed and by +8 meV when stretched, so dE/d ln V is 0.37 eV and dE/dP is −27.1 meV per GPa.", "The least direct gap changes by −10 meV when squeezed and by +12 meV when stretched, so its dE/d ln V is 0.55 eV and its dE/dP is −39.7 meV per GPa.", "A slope of under 1 eV in the volume is within the method's error, so even its sign is unsure.", "The remaining notes are on the crystal's structure and ground state.", "Its volume ends 7% smaller than in the measured structure from which it began. The calculation leaves out thermal and zero-point expansion."]}, "run_times": {"this_property": ["r²SCAN+rVV10 relaxation in a fixed cell, 11 runs (66 atoms, 80 k-points): from 43 s (1 step) to 4.2 min (12 steps) on 16 vCPUs (Intel Xeon), summing to 24 min.", "r²SCAN+rVV10 single point with band energies, 3 runs (66 atoms, 18 k-points): from 13 s (bands at 38 k-points) to 23 s (bands at 62 k-points) on 16 vCPUs (Intel Xeon), summing to 53 s.", "Together these used 6.8 vCPU-hours."]}}